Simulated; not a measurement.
{"formula": "SbAsTe3", "space_group": "Pnma", "property": "lattice thermal conductivity", "of": {"temperature_K": 600}, "method": {"name": "the phonons' Boltzmann equation with three-phonon, four-phonon and isotope scattering, and wave-like tunnelling between branches, on forces from r²SCAN+rVV10", "program": "The DFT code, phono3py 4.13 and FourPhonon 1.3, with our own scripts for the force constants", "known_error": "In our tests near 300 K, some in PBEsol, crystals that were too anharmonic for this method or had imaginary modes came out at 0.3 to 4 times the measured value."}, "notes": ["The crystal is taken as perfectly ordered, and any mixing of its elements on one kind of site, as in a solid solution, would usually lower the conductivity, and greatly if their masses differ widely.", "An element's sites are numbered in the order in which the structure lists them.", "Wavevectors q are in the reciprocal axes of the conventional cell.", "The values leave out spin–orbit coupling.", "The remaining notes are on the crystal's structure and ground state.", "Without spin–orbit coupling, a narrow gap in r²SCAN+rVV10 of a compound of Sb, Te, Hg or Tl can be too wide as well as too narrow.", "With spin–orbit coupling a gap in r²SCAN+rVV10 is usually too narrow, so it needn't be nearer the real one than the gap without."], "caution": "Some of these results are doubtful; see the notes after them.", "values": {"conductivity_W_per_m_K": null}, "structure": {"cell": {"a": 10.208, "b": 4.133, "c": 15}, "sites": [["Sb", "4c", 0.0382, 0.25, 0.1331], ["As", "4c", 0.1446, 0.25, 0.5488], ["Te", "4c", 0.0082, 0.25, 0.3818], ["Te", "4c", 0.1729, 0.25, 0.9683], ["Te", "4c", 0.2939, 0.25, 0.7107]], "relaxed_in": "r²SCAN+rVV10", "starting_structure": "a calculated one from the Alexandria database"}, "ground_state": {"method": "r²SCAN+rVV10", "program": "dft", "energy_above_hull_meV_per_atom": 11, "magnetic_order": "none"}, "notes_on_the_results": {"notes": ["The conductivity isn't settled, since at 600 K the calculated widths of its phonons are on average 9.6% of their frequencies, and we trust this perturbation theory only up to 8%. The fitted force constants give no imaginary phonon.", "Much of the heat would pass by tunnelling between modes, which this method overestimates in a crystal of weakly bound layers, chains or molecules. The solution itself came to 0.50 W/(m K), as a mean over directions. That and the figures below may be far off, and count as no values. In our tests, crystals that were too anharmonic mostly came out at 0.4 to 0.9 times their measured conductivities, but CuI at 4 times. The force constants were fitted to the forces in 70 randomly displaced supercells, with Born charges found by perturbation theory with r²SCAN.", "By direction, the solution came to 0.45 W/(m K) along a, 0.80 along b and 0.24 along c. The lowest isn't settled, since much of it is tunnelling between modes, which this method overestimates across weakly bound layers or chains. The middle principal value, 0.45, may be too high, since 49% of it is tunnelling between modes, which this method overestimates across weakly bound chains or molecules.", "The heat capacity is 1.30 MJ/(m³ K). In displacements as large as classical thermal motion's, the cubic forces are 29% of the harmonic ones. The strongest bonds set that figure, which says little of a loosely held atom. Over all the modes, most of which carry little heat, the phonons' widths are on average 9.6% of their frequencies. Four-phonon collisions make 18% of the scattering of those that carry the heat.", "Half of the heat is carried by phonons below 23 cm⁻¹, and nine tenths below 98, in a spectrum that reaches 194. Half is carried by free paths of over 8.1 nm, in modes that hold 0.93% of the heat capacity. Half is carried by phonons that are faster than 1.3 km/s, and half by those that live longer than 5.4 ps. These medians follow whichever modes still carry the heat, so more scattering can raise them.", "By frequency, in steps of 20 cm⁻¹ from zero, the shares of the heat are 41, 27, 12, 6, 4, 1 and 4%, with 4% above 140. By branch, counted from the lowest at each wavevector, the first 6 carry 19, 17, 12, 10, 9 and 4%, and the other 54 together 30%.", "These are the 8 modes with the largest shares of the heat on this mesh of 375 wavevectors, each with its number of equivalent wavevectors, its frequency, speed and lifetime, and their joint share: branch 4 at q = (0, 1/15, 1/5), ×4, 20 cm⁻¹, 2.9 km/s, 15 ps, 4.2%; branch 3 at q = (0, 1/15, 0), ×2, 18 cm⁻¹, 3.2 km/s, 15 ps, 3.1%; branch 2 at q = (0, 0, 1/5), ×2, 6 cm⁻¹, 1.4 km/s, 100 ps, 3.0%; branch 1 at q = (0, 1/15, 0), ×2, 9 cm⁻¹, 1.6 km/s, 37 ps, 2.1%; branch 5 at q = (1/5, 1/15, 1/5), ×8, 27 cm⁻¹, 2.4 km/s, 5.2 ps, 2.1%; branch 1 at q = (1/5, 1/15, 1/5), ×8, 12 cm⁻¹, 1.2 km/s, 16 ps, 1.7%; branch 2 at q = (1/5, 0, 1/5), ×4, 15 cm⁻¹, 1.9 km/s, 12 ps, 1.7%; branch 3 at q = (1/5, 0, 0), ×2, 14 cm⁻¹, 2.1 km/s, 14 ps, 1.6%. The modes nearest Γ also stand for the longer waves that the mesh misses, so their shares, and those of the lowest frequencies, depend on the mesh. The four-phonon rates are sampled at random, so the lifetime and share of a mode that is scattered mostly that way can be far off.", "It would be 15% higher without four-phonon scattering, the same with one isotope of each element, and 1% lower by relaxation times, which treat every collision as resisting the flow. Tunnelling between modes gives 39% of it, or 0.19 W/(m K), which is left out of the shares of the heat above. Our own correction for the longest sound waves, which phono3py's mesh samples poorly, gives 8% of the conductivity. In grains of 100 nm, whose walls scatter every phonon, it is 0.45 W/(m K), or 90% as much. That includes 0.20 W/(m K) of tunnelling, which was calculated again with the walls' scattering added to the modes' widths. Of the heat in those grains, tunnelling aside, half is carried below 26 cm⁻¹ and nine tenths below 120, and the lowest three branches carry 43%. Tunnelling isn't calculated again for the mean values without four-phonon scattering and with one isotope of each element, but is held at 0.19 W/(m K).", "By the fitted force constants, the lowest optical mode at Γ is 15 cm⁻¹, moving the atoms mostly along a, with 59% of its kinetic energy on Te (23% on Te3 and 19% on Te1), 26% on Sb and 15% on As; and the lowest mode of the waves that double the cell, at q = (0, 0, 1/2), is 10 cm⁻¹, moving the atoms mostly along a, with 61% of its kinetic energy on Te (24% on Te3 and 21% on Te1), 24% on Sb and 15% on As. Under 40 cm⁻¹ the fit can be off by tens of cm⁻¹, and can hide a weak instability. A mode can be low because its atoms are heavy, so these shares needn't show which atom is held most loosely.", "At 600 K its phonons are strongly damped. Heat then also shifts their frequencies, which is left out, and can change the value by a third or more.", "A separate calculation of its harmonic spectrum, by frozen waves, found no imaginary mode at its own wavevectors.", "The remaining notes are on the crystal's structure and ground state.", "The ground state's band edges weren't searched for again with spin–orbit coupling, so its gap with that may be too wide."]}, "run_times": {"this_property": ["Drawing of randomly displaced supercells: 1 s on 4 vCPUs (AMD EPYC).", "r²SCAN+rVV10 single point, 74 runs: from 26 s (60 atoms, 12 k-points) to 5.6 min (100 atoms, 12 k-points) on 16 vCPUs, summing to 2.0 h.", "r²SCAN DFPT permittivity and Born charges with their ground state (20 atoms, 60 k-points, 240-point k-mesh for the density and further k-points of its own for the field's response): 6.3 min on 16 vCPUs (Intel Xeon).", "phono3py and FourPhonon, phonon Boltzmann transport with three-phonon scattering and randomly sampled four-phonon processes, after a fit of force constants to given forces (20 atoms, 375 three-phonon q-points): 3.5 min on 16 vCPUs (Intel Xeon).", "Together these used 35 vCPU-hours."]}}